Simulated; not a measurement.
{"formula": "Cd2BeO3", "space_group": "Cmc2_1", "property": "point defect", "of": {"defect": "O vacancy", "site": ["O", "4a", 0, 0.4127, 0.1562]}, "method": {"name": "HSE06 supercell at one k-point, with the atoms held where r²SCAN left them after a search in PBEsol, and corrected for its size", "program": "VASP 6.6.1, with our DFT code for the band gap and the permittivities, and pydefect 0.10.1 for the correction", "known_error": "Seven anion vacancies' levels were 0.5 eV from measured ones on average."}, "notes": ["The remaining notes are on the crystal's structure and ground state.", "The gap of an oxide of Zn, Cd, In or tetravalent Sn in r²SCAN is often half the real one."], "caution": "Some of these results are doubtful; see the notes after them.", "values": {"host_band_gap_eV": 2.15, "stable_charges": [2, 1, 0], "further_charges_may_be_stable": true, "transition_levels": [{"charges": "+2/+1", "above_valence_band_eV": 1.82, "below_conduction_band_eV": 0.33}, {"charges": "+1/0", "above_valence_band_eV": 1.94, "below_conduction_band_eV": 0.2}]}, "structure": {"cell": {"a": 10.066, "b": 5.78, "c": 4.972}, "sites": [["Cd", "8b", 0.1554, 0.186, 0], ["Be", "4a", 0, 0.3484, 0.4795], ["O", "4a", 0, 0.4127, 0.1562], ["O", "8b", 0.1367, 0.1936, 0.5453]], "relaxed_in": "r²SCAN", "starting_structure": "a calculated one from the Alexandria database"}, "ground_state": {"method": "r²SCAN", "program": "our DFT code", "energy_above_hull_meV_per_atom": 82, "magnetic_order": "none"}, "notes_on_the_results": {"notes": ["Charges from +2 to 0 were calculated, in a supercell of 72 atoms whose images lie 9.9 Å apart. There, at one mean-value k-point, away from Γ, VASP relaxed eight defect structures with PBEsol, and then, with r²SCAN, the best at each charge that the defect held. A relaxation stops, often at its first step in the second functional, once it is predicted to gain under 4 meV more in the first or 8 meV in the second, and that gain is counted. One that runs out of steps may have up to 50 meV left. The size correction (after Kumagai and Oba) uses a static permittivity of 9.6 to 14.1 by axis. Of two sites it is on the one that is lowest at a charge of +2, by 0.00 eV in PBEsol. Its other charges were started only there, and on another site its levels may differ.", "VASP then ran HSE06 on three of the defect's structures and on the perfect cell, with the atoms held. Those are the states that were stable in r²SCAN or might become so, and the hybrid hasn't tested any other charge. The valence-band top is the perfect cell's highest level, moved by r²SCAN's step from its k-point to the true top, and the gap of 2.1 eV is HSE06's by our DFT code.", "As the Fermi level rises through the gap, the defect's charge goes from +2 to +1, then 0. (+2/+1) lies 1.82 eV above the valence-band top and 0.33 eV below the conduction-band bottom. (+1/0) lies 1.94 eV above the valence-band top and 0.20 eV below the conduction-band bottom. No negative state was found to be stable in the gap.", "Counting from the valence-band top, the study from r²SCAN's energies, in the same gap, has (+2/+1) at 1.79 eV; (+1/0) at 1.93 eV.", "At a charge of +2, its 2 nearest Be (at first 1.64 Å away) move about 0.35 Å outwards. At a charge of +1, with one unpaired electron and 30% of the atoms' spin on two Cd, its 2 nearest Be (at first 1.64 Å away) move about 0.35 Å outwards. At a charge of 0, its 2 nearest Be (at first 1.64 Å away) move about 0.35 Å outwards.", "No run was made at a negative charge, since the search stops where PBEsol shows no level of the defect's own for more electrons, so such a state isn't ruled out.", "The charge +1 is stable by only 0.06 eV, which is within this method's error, so it may not be stable at all."]}, "run_times": {"this_property": ["Our DFT code, r²SCAN single point (12 atoms, 72 k-points): 12 s on 4 vCPUs (Intel Xeon Platinum 8259CL).", "Our DFT code, HSE06 single point with band energies (12 atoms, 150 k-points, bands at 3 k-points): 47 s on 16 vCPUs (AMD EPYC).", "Our DFT code, r²SCAN single point with band energies (12 atoms, 150 k-points, bands at 4 k-points): 7 s on 4 vCPUs (AMD EPYC 9R45).", "Our DFT code, r²SCAN DFPT Γ-point phonons, permittivity and Born charges with their ground state (12 atoms, 160 k-points, further k-points of its own for the field's response): 1.7 min on 16 vCPUs (AMD EPYC).", "pydefect, finite-size charge corrections, 9 runs: 2 to 4 s each on 4 vCPUs, summing to 22 s.", "Its runs, timed or not, include those on the perfect crystal, and the semilocal search for the defect's structures."]}}